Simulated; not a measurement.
{"formula": "Y4TiSi2O9F6", "space_group": "Cmcm", "property": "lattice thermal conductivity", "of": {"temperature_K": 300}, "method": {"name": "the phonons' Boltzmann equation with three-phonon, four-phonon and isotope scattering, and wave-like tunnelling between branches, on forces from r²SCAN", "program": "The DFT code, phono3py 4.13 and FourPhonon 1.3, with our own scripts for the force constants", "known_error": "In our test of r²SCAN near 300 K on 44 crystals that are bonded in three dimensions, it lay typically 13% above single crystals' measured values and 50% above polycrystals', and one in ten was off by a factor of 2."}, "notes": ["The crystal is taken as perfectly ordered, and any mixing of its elements on one kind of site, as in a solid solution, would usually lower the conductivity, and greatly if their masses differ widely.", "The conductivity is a mean over directions, for the perfect lattice as it is at 0 K, whether or not that survives to this temperature.", "The force constants were fitted to the forces in 36 randomly displaced supercells, with Born charges found by perturbation theory with r²SCAN.", "The strongest bonds set the cubic forces' share, which says little of a loosely held atom.", "The carriers' medians are weighted by the heat that each mode carries, and that of the free path needn't be the product of the other two. These medians follow whichever modes still carry the heat, so more scattering can raise them.", "Branches are counted from the lowest at each wavevector.", "The phonons' mesh has 90 wavevectors, and a listed mode's share of the heat is that of all its equivalent wavevectors together. The modes nearest Γ also stand for the longer waves that the mesh misses, so their shares, and those of the lowest frequencies, depend on the mesh.", "Tunnelling between branches is in the conductivity, and is left out of the shares of the heat and of the medians.", "An element's sites are numbered in the order in which the structure lists them.", "Wavevectors q are in the reciprocal axes of the conventional cell.", "The remaining notes are on the crystal's structure and ground state.", "In a wide-gap oxide of Ti, V, Nb, Ta, Mo or W, the gap in r²SCAN is typically 0 to 15% below the measured edge of absorption, by our tests."], "structure": {"cell": {"a": 14.89, "b": 10.583, "c": 7.05}, "sites": [["Y", "8g", 0.1301, 0.2071, 0.25], ["Y", "8g", 0.1462, 0.5645, 0.25], ["Ti", "4a", 0, 0, 0], ["Si", "8g", 0.157, 0.8797, 0.25], ["O", "4c", 0, 0.0631, 0.25], ["O", "8g", 0.2086, 0.0147, 0.25], ["O", "8g", 0.2189, 0.7533, 0.25], ["O", "16h", 0.0942, 0.1268, 0.5573], ["F", "4c", 0, 0.3042, 0.25], ["F", "4c", 0, 0.5898, 0.25], ["F", "16h", 0.1417, 0.3873, 0.0618]], "relaxed_in": "r²SCAN", "starting_structure": "a calculated one from the Materials Project"}, "values": {"conductivity_W_per_m_K": 4.4, "conductivity_by_axis_W_per_m_K": {"a": 4.4, "b": 3.9, "c": 5.0}, "isotopically_pure_conductivity_W_per_m_K": 4.4, "conductivity_in_100_nm_grains_W_per_m_K": 3.2, "conductivity_by_axis_within_one_100_nm_grain_W_per_m_K": {"a": 3.0, "b": 2.8, "c": 3.8}, "frequency_below_which_heat_is_carried_in_100_nm_grains_cm-1": {"50%": 75, "90%": 251}, "percent_of_heat_by_the_lowest_three_branches_in_100_nm_grains": 62, "lattice_thermal_diffusivity_mm2_per_s": 1.8, "isochoric_heat_capacity_MJ_per_m3_K": 2.46, "heat_carriers": {"median_free_path_nm": 35, "median_speed_km_per_s": 3.4, "median_lifetime_ps": 9.2, "percent_of_heat_capacity_that_carries_half_the_heat": 0.56}, "frequency_below_which_heat_is_carried_cm-1": {"50%": 69, "90%": 188}, "percent_of_heat_by_frequency_cm-1": {"0 to 50": 24, "50 to 100": 55, "100 to 150": 6, "150 to 200": 5, "200 to 250": 2, "250 to 300": 2, "300 to 350": 1, "over 350": 5}, "percent_of_heat_by_branch": {"1": 26, "2": 27, "3": 19, "4": 2, "5": 5, "6": 1, "7 to 132": 20}, "modes_that_carry_the_most_heat": [{"branch": 3, "at": "q = (1/3, 0, 0)", "equivalent_wavevectors": 2, "frequency_cm-1": 59, "speed_km_per_s": 7.5, "lifetime_ps": 16, "percent_of_heat": 5.1}, {"branch": 2, "at": "q = (1/3, 1/3, 0)", "equivalent_wavevectors": 4, "frequency_cm-1": 57, "speed_km_per_s": 4.4, "lifetime_ps": 15, "percent_of_heat": 4.1}, {"branch": 1, "at": "q = (1/3, 1/3, 1/5)", "equivalent_wavevectors": 8, "frequency_cm-1": 62, "speed_km_per_s": 3.8, "lifetime_ps": 11, "percent_of_heat": 3.9}, {"branch": 3, "at": "q = (0, 0, 1/5)", "equivalent_wavevectors": 2, "frequency_cm-1": 71, "speed_km_per_s": 6.6, "lifetime_ps": 11, "percent_of_heat": 3.9}, {"branch": 2, "at": "q = (1/3, 0, 1/5)", "equivalent_wavevectors": 4, "frequency_cm-1": 54, "speed_km_per_s": 4.6, "lifetime_ps": 13, "percent_of_heat": 3.7}, {"branch": 3, "at": "q = (0, 1/3, 0)", "equivalent_wavevectors": 2, "frequency_cm-1": 75, "speed_km_per_s": 6.5, "lifetime_ps": 9.2, "percent_of_heat": 3.7}, {"branch": 1, "at": "q = (0, 0, 1/5)", "equivalent_wavevectors": 2, "frequency_cm-1": 26, "speed_km_per_s": 2.8, "lifetime_ps": 52, "percent_of_heat": 3.4}, {"branch": 2, "at": "q = (0, 1/3, 1/5)", "equivalent_wavevectors": 4, "frequency_cm-1": 60, "speed_km_per_s": 3.9, "lifetime_ps": 14, "percent_of_heat": 3.1}], "heat_capacity_weighted_anharmonic_linewidth_percent_of_frequency": 1.9, "cubic_forces_at_classical_thermal_displacements_percent_of_harmonic": 14, "four_phonon_percent_of_heat_carrying_phonons_scattering": 6, "tunnelling_percent_of_conductivity": 14}, "ground_state": {"method": "r²SCAN", "program": "dft", "energy_above_hull_meV_per_atom": 0, "magnetic_order": "none"}, "notes_on_the_results": {"notes": ["The conductivity would be 7% higher without four-phonon scattering, and unchanged in the relaxation-time approximation.", "Our own correction for the longest sound waves, which phono3py's mesh samples poorly, gives 19% of the conductivity.", "The grains' walls are taken to scatter every phonon. The conductivity in grains includes 0.61 W/(m K) of tunnelling, which was calculated again with the walls' scattering added to the modes' widths. The values by axis within one grain include tunnelling.", "Tunnelling isn't calculated again for the mean values without four-phonon scattering and with one isotope of each element, but is held at 0.60 W/(m K).", "By the fitted force constants, the lowest optical mode at Γ is 82 cm⁻¹, moving the atoms mostly along c, with 80% of its kinetic energy on Y (63% on Y2 and 17% on Y1) and 17% on F (17% on F3); and the lowest mode of the waves that double the cell, at the zone-boundary point q = (1, 0, 0), is 40 cm⁻¹, moving the atoms mostly along c, with 36% of its kinetic energy on Y (20% on Y1 and 16% on Y2), 29% on F (16% on F3 and 13% on F1) and 20% on O. A mode can be low because its atoms are heavy, so these shares needn't show which atom is held most loosely.", "A separate calculation of its harmonic spectrum, by frozen waves, found no imaginary mode at its own wavevectors."]}, "run_times": {"this_property": ["Drawing of randomly displaced supercells: 4 s on 4 vCPUs (AMD EPYC).", "r²SCAN single point, 40 runs: from 19 s (220 atoms, 1 k-point) to 44 s (176 atoms, 4 k-points) on 16 vCPUs (AMD EPYC), summing to 20 min.", "r²SCAN DFPT permittivity and Born charges with their ground state (44 atoms, 24 k-points, further k-points of its own for the field's response): 44 s on 16 vCPUs (AMD EPYC).", "phono3py and FourPhonon, phonon Boltzmann transport with three-phonon scattering and randomly sampled four-phonon processes, after a fit of force constants to given forces (44 atoms, 90 three-phonon q-points): 8.2 min on 16 vCPUs (Intel Xeon).", "Together these used 7.8 vCPU-hours."]}}